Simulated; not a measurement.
{"material": "Ge/Si₀.₂₅Ge₀.₇₅ on Si₀.₂₅Ge₀.₇₅(110)", "family": "junctions of silicon, germanium and tin", "design": {"substrate": "Si0.25Ge0.75", "face": "110", "first": "Ge", "second": "Si0.25Ge0.75"}, "junction": "Ge/Si₀.₂₅Ge₀.₇₅ on Si₀.₂₅Ge₀.₇₅(110)", "substrate": "Si0.25Ge0.75", "face": "110", "method": "VASP. Each layer is strained to the substrate's lattice and relaxed in r²SCAN+rVV10. Its band edges are HSE06's, plus the shift that spin–orbit coupling gives the valence edge in r²SCAN. A superlattice of the two, relaxed in r²SCAN, lines them up. An alloy's conduction edge is the centre of its lowest unfolded valley. Its valence edge comes from the centre of its cell's three top levels, split again by the standard three-band formula, with its parents' calculated splitting under this strain and the cell's own strength of spin–orbit coupling.", "check_against_measurements": {"summary": "Against 19 measured junctions on (001), the barrier for holes missed by 0.10 eV on average, which passed narrowly. Most were measured by only one laboratory each, 17 have pure silicon as one side, and only three differ in tin, by up to 10%. The four barriers for electrons all join silicon to alloys with at most 35% germanium, so those in germanium-rich or tin alloys are unchecked, as are junctions of germanium with its tin alloys, the (110) face and the gaps.", "properties": {"barrier for holes": {"bar": "met", "least_change_taken_as_resolved": "0.2 eV"}, "barrier for electrons": {"bar": "missed, with only four measured junctions against the six needed, though those were 0.05 eV off on average", "least_change_taken_as_resolved": "0.2 eV"}}}, "limits": "The atoms are at rest and the interfaces abrupt. Each layer is taken as coherent and uniform, whether or not it could be grown so. This method's gaps are mostly too small, by up to about 0.3 eV in cubic III–V compounds, 0.5 in cubic II–VI ones and 0.9 in ZnO, so it can close a narrow gap that is really open. Against the centre of the top levels in cells of 256 atoms, in r²SCAN without spin–orbit coupling, an alloy's valence edge was mostly within 0.04 eV, but up to 0.12 too low in alloys of very unlike anions, whose highest, partly localised level lay up to 0.18 above it. The small cell also mixes the valleys, so the conduction edge can lie 0.3 eV above the cell's lowest level, and is then uncertain by about 0.1.", "definition": "A barrier is the step in energy that a carrier meets in passing from the first layer into the second, as the mean of the superlattice's two interfaces. For electrons it is the second layer's conduction edge less the first's, and for holes the first layer's valence edge less the second's.", "barriers_eV": {"HSE06": {"electrons": 0.039, "holes": 0.243}, "HSE06 with spin–orbit coupling": {"electrons": 0.039, "holes": 0.258}}, "alignment_as_calculated": "of type I, with both carriers in the first layer, though its smaller barrier is near enough to zero for the method's error to change the type", "first_layer": {"material": "Ge", "cell": "four atoms", "unstrained_a_by_Vegards_law_A": 5.65, "mean_strain_in_plane_percent": -0.96, "strain_along_growth_axis_percent": 0.44, "mean_tensile_stress_in_plane_GPa": -1.8, "mean_bond_lengths_A": {"Ge–Ge": 2.435}, "band_gap_eV": {"HSE06": 0.739, "HSE06 with spin–orbit coupling": 0.646}, "HSE06_valleys_above_conduction_edge_eV": {"L": [0.16, 0.16, -0.0, -0.0], "Δ": [0.27, 0.27, 0.18], "Γ": [0.26], "X": [0.47, 0.47, 0.29]}, "r2SCAN_splitting_of_top_two_valence_bands_eV": 0.071, "structure_before_relaxing": {"cell_A": [[3.957, 0.0, 0.0], [0.0, 5.596, 0.0], [0.0, 0.0, 4.018]], "symbols": ["Ge", "Ge", "Ge", "Ge"], "positions_A": [[0.0, 0.0, 1.005], [0.0, 1.399, 3.014], [1.978, 2.798, 3.014], [1.978, 4.197, 1.005]]}, "structure_after_relaxing": {"cell_A": [[3.957, 0.0, 0.0], [0.0, 5.596, 0.0], [0.0, 0.0, 4.013]], "symbols": ["Ge", "Ge", "Ge", "Ge"], "positions_A": [[0.0, 0.005, 1.003], [-0.0, 1.394, 3.01], [1.978, 2.803, 3.01], [1.978, 4.192, 1.003]]}}, "second_layer": {"material": "Si0.25Ge0.75", "cell": "one special quasirandom structure of 32 atoms", "unstrained_a_by_Vegards_law_A": 5.596, "mean_strain_in_plane_percent": 0.0, "strain_along_growth_axis_percent": -0.17, "mean_tensile_stress_in_plane_GPa": 0.2, "mean_bond_lengths_A": {"Ge–Ge": 2.44, "Si–Ge": 2.403, "Si–Si": 2.367}, "band_gap_eV": {"HSE06": 1.021, "HSE06 with spin–orbit coupling": 0.943}, "HSE06_valleys_above_conduction_edge_eV": {"Δ": [0.02, 0.02, 0.0], "X": [0.15, 0.13, 0.08], "L": [0.09, 0.09, 0.1, 0.12], "Γ": [0.67]}, "splitting_of_top_two_valence_bands_from_its_parents_under_this_strain_eV": 0.0, "small_cells_own_highest_level_above_the_valence_edge_eV": 0.01, "structure_before_relaxing": {"cell_A": [[7.914, 0.0, 0.0], [0.0, 11.192, 0.0], [0.0, 0.0, 7.914]], "symbols": ["Ge", "Ge", "Ge", "Ge", "Ge", "Ge", "Ge", "Si", "Si", "Ge", "Ge", "Ge", "Ge", "Ge", "Ge", "Ge", "Ge", "Ge", "Ge", "Ge", "Ge", "Ge", "Si", "Ge", "Si", "Si", "Ge", "Ge", "Si", "Ge", "Si", "Si"], "positions_A": [[0.0, 0.0, 0.989], [0.0, 1.399, 2.968], [1.978, 2.798, 2.968], [1.978, 4.197, 0.989], [0.0, 0.0, 4.946], [0.0, 1.399, 6.925], [1.978, 2.798, 6.925], [1.978, 4.197, 4.946], [0.0, 5.596, 0.989], [0.0, 6.995, 2.968], [1.978, 8.394, 2.968], [1.978, 9.793, 0.989], [0.0, 5.596, 4.946], [0.0, 6.995, 6.925], [1.978, 8.394, 6.925], [1.978, 9.793, 4.946], [3.957, 0.0, 0.989], [3.957, 1.399, 2.968], [5.935, 2.798, 2.968], [5.935, 4.197, 0.989], [3.957, 0.0, 4.946], [3.957, 1.399, 6.925], [5.935, 2.798, 6.925], [5.935, 4.197, 4.946], [3.957, 5.596, 0.989], [3.957, 6.995, 2.968], [5.935, 8.394, 2.968], [5.935, 9.793, 0.989], [3.957, 5.596, 4.946], [3.957, 6.995, 6.925], [5.935, 8.394, 6.925], [5.935, 9.793, 4.946]]}, "structure_after_relaxing": {"cell_A": [[7.914, 0.0, 0.0], [0.0, 11.192, 0.0], [0.0, 0.0, 7.901]], "symbols": ["Ge", "Ge", "Ge", "Ge", "Ge", "Ge", "Ge", "Si", "Si", "Ge", "Ge", "Ge", "Ge", "Ge", "Ge", "Ge", "Ge", "Ge", "Ge", "Ge", "Ge", "Ge", "Si", "Ge", "Si", "Si", "Ge", "Ge", "Si", "Ge", "Si", "Si"], "positions_A": [[-0.005, 0.0, 0.983], [-0.003, 1.405, 2.972], [1.984, 2.832, 2.989], [1.982, 4.256, 0.987], [-0.035, -0.029, 4.943], [-0.026, 1.435, 6.905], [1.988, 2.839, 6.887], [2.009, 4.23, 4.938], [-0.012, 5.602, 0.979], [-0.006, 6.967, 2.944], [2.008, 8.352, 2.959], [1.986, 9.788, 0.987], [0.019, 5.573, 4.945], [-0.028, 6.996, 6.931], [1.983, 8.375, 6.916], [1.982, 9.781, 4.938], [3.962, 0.006, 0.98], [3.962, 1.399, 2.967], [5.933, 2.815, 2.959], [5.931, 4.227, 0.965], [3.992, -0.023, 4.947], [3.985, 1.429, 6.91], [5.928, 2.823, 6.916], [5.905, 4.203, 4.96], [3.969, 5.622, 1.004], [3.962, 6.947, 2.969], [5.904, 8.369, 2.99], [5.927, 9.759, 0.965], [3.94, 5.595, 4.92], [3.983, 6.973, 6.905], [5.93, 8.39, 6.888], [5.931, 9.753, 4.96]]}}, "superlattice_before_relaxing": {"cell_A": [[7.914, 0.0, 0.0], [0.0, 11.192, 0.0], [0.0, 0.0, 31.852]], "symbols": ["Ge", "Ge", "Ge", "Ge", "Ge", "Ge", "Ge", "Ge", "Ge", "Ge", "Ge", "Ge", "Ge", "Ge", "Ge", "Ge", "Ge", "Ge", "Ge", "Ge", "Ge", "Ge", "Ge", "Ge", "Ge", "Ge", "Ge", "Ge", "Ge", "Ge", "Ge", "Ge", "Ge", "Ge", "Ge", "Ge", "Ge", "Ge", "Ge", "Ge", "Ge", "Ge", "Ge", "Ge", "Ge", "Ge", "Ge", "Ge", "Ge", "Ge", "Ge", "Ge", "Ge", "Ge", "Ge", "Ge", "Ge", "Ge", "Ge", "Ge", "Ge", "Ge", "Ge", "Ge", "Ge", "Ge", "Ge", "Ge", "Ge", "Ge", "Ge", "Si", "Si", "Ge", "Ge", "Ge", "Ge", "Ge", "Ge", "Ge", "Ge", "Ge", "Ge", "Ge", "Ge", "Ge", "Si", "Ge", "Si", "Si", "Ge", "Ge", "Si", "Ge", "Si", "Si", "Ge", "Ge", "Ge", "Ge", "Ge", "Ge", "Ge", "Si", "Si", "Ge", "Ge", "Ge", "Ge", "Ge", "Ge", "Ge", "Ge", "Ge", "Ge", "Ge", "Ge", "Ge", "Si", "Ge", "Si", "Si", "Ge", "Ge", "Si", "Ge", "Si", "Si"], "positions_A": [[0.0, 0.005, 1.003], [0.0, 1.394, 3.01], [1.978, 2.803, 3.01], [1.978, 4.192, 1.003], [0.0, 0.005, 5.016], [0.0, 1.394, 7.022], [1.978, 2.803, 7.022], [1.978, 4.192, 5.016], [0.0, 0.005, 9.029], [0.0, 1.394, 11.035], [1.978, 2.803, 11.035], [1.978, 4.192, 9.029], [0.0, 0.005, 13.042], [0.0, 1.394, 15.048], [1.978, 2.803, 15.048], [1.978, 4.192, 13.042], [0.0, 5.601, 1.003], [0.0, 6.99, 3.01], [1.978, 8.399, 3.01], [1.978, 9.788, 1.003], [0.0, 5.601, 5.016], [0.0, 6.99, 7.022], [1.978, 8.399, 7.022], [1.978, 9.788, 5.016], [0.0, 5.601, 9.029], [0.0, 6.99, 11.035], [1.978, 8.399, 11.035], [1.978, 9.788, 9.029], [0.0, 5.601, 13.042], [0.0, 6.99, 15.048], [1.978, 8.399, 15.048], [1.978, 9.788, 13.042], [3.957, 0.005, 1.003], [3.957, 1.394, 3.01], [5.935, 2.803, 3.01], [5.935, 4.192, 1.003], [3.957, 0.005, 5.016], [3.957, 1.394, 7.022], [5.935, 2.803, 7.022], [5.935, 4.192, 5.016], [3.957, 0.005, 9.029], [3.957, 1.394, 11.035], [5.935, 2.803, 11.035], [5.935, 4.192, 9.029], [3.957, 0.005, 13.042], [3.957, 1.394, 15.048], [5.935, 2.803, 15.048], [5.935, 4.192, 13.042], [3.957, 5.601, 1.003], [3.957, 6.99, 3.01], [5.935, 8.399, 3.01], [5.935, 9.788, 1.003], [3.957, 5.601, 5.016], [3.957, 6.99, 7.022], [5.935, 8.399, 7.022], [5.935, 9.788, 5.016], [3.957, 5.601, 9.029], [3.957, 6.99, 11.035], [5.935, 8.399, 11.035], [5.935, 9.788, 9.029], [3.957, 5.601, 13.042], [3.957, 6.99, 15.048], [5.935, 8.399, 15.048], [5.935, 9.788, 13.042], [7.909, 0.0, 17.034], [7.911, 1.405, 19.023], [1.984, 2.832, 19.04], [1.982, 4.256, 17.038], [7.879, 11.163, 20.994], [7.888, 1.435, 22.956], [1.988, 2.839, 22.938], [2.009, 4.23, 20.99], [7.902, 5.602, 17.031], [7.908, 6.967, 18.995], [2.008, 8.352, 19.01], [1.986, 9.788, 17.038], [0.019, 5.573, 20.996], [7.886, 6.996, 22.982], [1.983, 8.375, 22.967], [1.982, 9.781, 20.989], [3.962, 0.006, 17.031], [3.962, 1.399, 19.019], [5.933, 2.815, 19.01], [5.931, 4.227, 17.016], [3.992, 11.169, 20.999], [3.985, 1.429, 22.961], [5.928, 2.823, 22.967], [5.905, 4.203, 21.011], [3.969, 5.622, 17.055], [3.962, 6.947, 19.02], [5.904, 8.369, 19.041], [5.927, 9.759, 17.016], [3.94, 5.595, 20.971], [3.983, 6.973, 22.957], [5.93, 8.39, 22.939], [5.931, 9.753, 21.011], [7.909, 0.0, 24.935], [7.911, 1.405, 26.923], [1.984, 2.832, 26.941], [1.982, 4.256, 24.939], [7.879, 11.163, 28.895], [7.888, 1.435, 30.857], [1.988, 2.839, 30.839], [2.009, 4.23, 28.89], [7.902, 5.602, 24.931], [7.908, 6.967, 26.896], [2.008, 8.352, 26.911], [1.986, 9.788, 24.939], [0.019, 5.573, 28.897], [7.886, 6.996, 30.883], [1.983, 8.375, 30.868], [1.982, 9.781, 28.89], [3.962, 0.006, 24.931], [3.962, 1.399, 26.919], [5.933, 2.815, 26.91], [5.931, 4.227, 24.916], [3.992, 11.169, 28.899], [3.985, 1.429, 30.861], [5.928, 2.823, 30.868], [5.905, 4.203, 28.912], [3.969, 5.622, 24.956], [3.962, 6.947, 26.921], [5.904, 8.369, 26.942], [5.927, 9.759, 24.917], [3.94, 5.595, 28.872], [3.983, 6.973, 30.857], [5.93, 8.39, 30.839], [5.931, 9.753, 28.912]]}, "superlattice_after_relaxing": {"cell_A": [[7.914, 0.0, 0.0], [0.0, 11.192, 0.0], [0.0, 0.0, 31.852]], "symbols": ["Ge", "Ge", "Ge", "Ge", "Ge", "Ge", "Ge", "Ge", "Ge", "Ge", "Ge", "Ge", "Ge", "Ge", "Ge", "Ge", "Ge", "Ge", "Ge", "Ge", "Ge", "Ge", "Ge", "Ge", "Ge", "Ge", "Ge", "Ge", "Ge", "Ge", "Ge", "Ge", "Ge", "Ge", "Ge", "Ge", "Ge", "Ge", "Ge", "Ge", "Ge", "Ge", "Ge", "Ge", "Ge", "Ge", "Ge", "Ge", "Ge", "Ge", "Ge", "Ge", "Ge", "Ge", "Ge", "Ge", "Ge", "Ge", "Ge", "Ge", "Ge", "Ge", "Ge", "Ge", "Ge", "Ge", "Ge", "Ge", "Ge", "Ge", "Ge", "Si", "Si", "Ge", "Ge", "Ge", "Ge", "Ge", "Ge", "Ge", "Ge", "Ge", "Ge", "Ge", "Ge", "Ge", "Si", "Ge", "Si", "Si", "Ge", "Ge", "Si", "Ge", "Si", "Si", "Ge", "Ge", "Ge", "Ge", "Ge", "Ge", "Ge", "Si", "Si", "Ge", "Ge", "Ge", "Ge", "Ge", "Ge", "Ge", "Ge", "Ge", "Ge", "Ge", "Ge", "Ge", "Si", "Ge", "Si", "Si", "Ge", "Ge", "Si", "Ge", "Si", "Si"], "positions_A": [[-0.008, 0.011, 0.992], [-0.003, 1.388, 3.007], [1.978, 2.804, 2.995], [1.978, 4.202, 0.99], [0.001, 0.004, 5.015], [-0.001, 1.394, 7.02], [1.978, 2.804, 7.018], [1.978, 4.189, 5.007], [-0.001, 0.004, 9.025], [-0.001, 1.389, 11.033], [1.978, 2.8, 11.033], [1.978, 4.191, 9.027], [-0.0, 0.008, 13.047], [-0.0, 1.403, 15.052], [1.979, 2.821, 15.057], [1.977, 4.191, 13.039], [-0.012, 5.602, 1.0], [-0.002, 6.987, 3.008], [1.977, 8.4, 3.005], [1.98, 9.799, 1.006], [-0.0, 5.601, 5.016], [-0.001, 6.988, 7.023], [1.978, 8.396, 7.022], [1.978, 9.783, 5.017], [-0.001, 5.602, 9.031], [-0.001, 6.991, 11.039], [1.977, 8.402, 11.033], [1.978, 9.786, 9.025], [-0.002, 5.601, 13.043], [-0.0, 6.967, 15.068], [1.977, 8.384, 15.04], [1.977, 9.784, 13.043], [3.966, 0.007, 1.007], [3.959, 1.391, 3.013], [5.936, 2.801, 3.006], [5.936, 4.168, 0.984], [3.955, 0.004, 5.018], [3.956, 1.394, 7.021], [5.934, 2.804, 7.018], [5.935, 4.193, 5.01], [3.956, 0.004, 9.024], [3.956, 1.389, 11.031], [5.934, 2.8, 11.03], [5.934, 4.191, 9.025], [3.956, 0.006, 13.041], [3.956, 1.407, 15.038], [5.934, 2.819, 15.048], [5.936, 4.19, 13.033], [3.969, 5.601, 0.981], [3.959, 6.989, 2.993], [5.937, 8.402, 2.989], [5.934, 9.765, 0.957], [3.956, 5.602, 5.006], [3.956, 6.987, 7.02], [5.935, 8.398, 7.014], [5.935, 9.787, 5.003], [3.957, 5.603, 9.034], [3.956, 6.991, 11.048], [5.935, 8.402, 11.038], [5.934, 9.785, 9.024], [3.957, 5.599, 13.059], [3.956, 6.969, 15.089], [5.935, 8.385, 15.057], [5.935, 9.784, 13.052], [7.916, -0.006, 17.044], [7.913, 1.41, 19.025], [1.985, 2.832, 19.055], [1.983, 4.246, 17.051], [7.876, 11.164, 20.996], [7.887, 1.437, 22.958], [1.988, 2.839, 22.942], [2.01, 4.234, 20.998], [7.913, 5.6, 17.033], [7.91, 6.969, 18.995], [2.01, 8.35, 19.014], [1.985, 9.776, 17.034], [0.02, 5.574, 20.997], [7.886, 6.998, 22.983], [1.984, 8.377, 22.968], [1.982, 9.786, 20.989], [3.954, 0.004, 17.026], [3.961, 1.401, 19.016], [5.932, 2.818, 19.013], [5.93, 4.25, 17.034], [3.995, 11.169, 20.999], [3.986, 1.43, 22.962], [5.929, 2.823, 22.973], [5.905, 4.203, 21.018], [3.957, 5.623, 17.078], [3.959, 6.946, 19.036], [5.902, 8.365, 19.06], [5.928, 9.779, 17.059], [3.941, 5.595, 20.98], [3.985, 6.976, 22.958], [5.93, 8.391, 22.947], [5.932, 9.752, 21.023], [7.909, 0.003, 24.939], [7.911, 1.41, 26.927], [1.984, 2.836, 26.943], [1.983, 4.257, 24.94], [7.878, 11.159, 28.891], [7.888, 1.427, 30.852], [1.988, 2.822, 30.828], [2.011, 4.232, 28.893], [7.903, 5.602, 24.928], [7.908, 6.965, 26.892], [2.01, 8.349, 26.913], [1.987, 9.79, 24.942], [0.021, 5.574, 28.896], [7.886, 7.018, 30.863], [1.985, 8.389, 30.876], [1.984, 9.785, 28.889], [3.963, 0.008, 24.936], [3.964, 1.404, 26.925], [5.934, 2.821, 26.917], [5.931, 4.229, 24.919], [3.994, 11.167, 28.901], [3.986, 1.417, 30.871], [5.93, 2.807, 30.869], [5.904, 4.206, 28.923], [3.969, 5.623, 24.951], [3.963, 6.944, 26.91], [5.904, 8.365, 26.94], [5.928, 9.76, 24.921], [3.94, 5.597, 28.856], [3.985, 6.994, 30.817], [5.93, 8.403, 30.829], [5.931, 9.755, 28.902]]}, "run_times": ["r²SCAN+rVV10 relaxation of a strained layer in VASP, 2 runs (4 to 32 atoms): 127 to 1,791 s each on 16 vCPUs (AMD EPYC, Intel Xeon).", "r²SCAN and HSE06 levels of a strained layer in VASP, 2 runs (4 to 32 atoms): 254 to 3,064 s each on 16 vCPUs (AMD EPYC, Intel Xeon).", "r²SCAN levels of a strained layer, without and with spin–orbit coupling, in VASP, 2 runs (4 to 32 atoms): 65 to 705 s each on 16 vCPUs (AMD EPYC, Intel Xeon).", "r²SCAN relaxation of the superlattice in VASP (128 atoms): 2,342 s on 60 vCPUs (AMD EPYC)."]}